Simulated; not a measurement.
{"formula": "CsAuI3", "space_group": "I4/mmm", "property": "the band gap in LAK, TASK, mTASK or HLE17, semilocal stand-ins for a hybrid", "method": {"name": "a meta-GGA made for gaps, starting from the crystal as relaxed in r²SCAN+rVV10", "program": "VASP 6.6.1", "settings": {"functional": "LAK"}, "run_in": "LAK", "in_general": "Each meta-GGA is self-consistent on the ground state's structure and magnetic order, without spin–orbit coupling. In our tests against measured gaps, mean errors for s–p semiconductors and wide-gap insulators were: TASK +0.1 and −0.5 eV, mTASK +0.4 and +0.5, LAK −0.2 and −2.4, HLE17 −0.3 and −1.7, and r²SCAN −0.6 and −2.5. All were low for oxides with empty d shells, and TASK averaged −0.7 in oxides and fluorides. VASP gives the levels, and our own scripts find the band edges. Any check in GPAW calls Libxc through a wrapper of our own for LAK and HLE17, and makes some of its PAW files afresh."}, "values": {"band_gap_in_LAK_in_eV": 0.61, "excess_of_the_least_direct_gap_over_the_band_gap_in_LAK_in_eV": 0.02}, "structure": {"cell": {"a": 8.216, "c": 11.992}, "sites": [["Cs", "4d", 0, 0.5, 0.25], ["Au", "2a", 0, 0, 0], ["Au", "2b", 0, 0, 0.5], ["I", "4e", 0, 0, 0.2183], ["I", "8h", 0.2689, 0.2689, 0]], "relaxed_in": "r²SCAN+rVV10", "starting_structure": "a measured one from the Crystallography Open Database"}, "notes_on_the_results": {"notes": ["Band gap in LAK, by VASP, on the structure that r²SCAN+rVV10 gave: 0.61 eV, indirect, from a point near k = (0.43, 0, 0.02) to a point near k = (0.49, 0, 0.01). At their nearest, the two edges' k-points lie 0.05 Å⁻¹ apart. The least direct gap is 0.64 eV, at a point near k = (0.46, 0, 0). Here k is in the reciprocal axes of the conventional cell.", "Band gap in r²SCAN+rVV10 itself, by our DFT code in the ground state: 0.54 eV, indirect, from a point near k = (0.41, 0, 0.03) to a point near k = (0.49, 0, 0.01)."]}, "run_times": {"this_calculation": ["VASP, LAK ground state and band-edge search (10 atoms, 75 k-points): 5.8 min on 16 vCPUs (AMD EPYC)."]}}